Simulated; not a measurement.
{"material": "amorphous Si₅₀Al₃₇Mg₁₃ oxide", "nominal_atomic_percent": {"Al": 13.78, "Mg": 4.84, "O": 62.76, "Si": 18.62}, "how_its_cells_were_made": "The learned potential PET-MAD-S 1.6 cooled 6 melts of about 102 atoms (starting temperature 4000 to 4300 K) at 88 to 94 K/ps, with its pressure corrected to DFT's, to 45% of their starting temperature, and then to 300 K in a few ps. VASP, in r²SCAN+rVV10 without spin, then relaxed each glass's atoms and volume at 0 K. Springs kept the hot anions from pairing. So fast a quench leaves more disorder than a real glass has, and the composition may really crystallise or unmix.", "cell": "Number 3 of 6. One cell's values scatter about the glass's.", "atoms_in_the_cell": {"Al": 14, "Mg": 5, "O": 64, "Si": 19}, "structure": {"method": "A learned potential's quench, last relaxed in r²SCAN+rVV10 by our DFT code.", "cubic_cell_side_angstrom": 10.748, "positions_angstrom": {"Al": [[6.75, 3.96, 6.8], [6.01, 0.49, 0.59], [2.13, 10.12, 3.25], [7.76, 6.11, 0.3], [9.5, 8.7, 7.72], [10.01, 9.7, 2.43], [10.01, 7.05, 4.94], [0.17, 1.15, 1.34], [9.5, 0.62, 7.82], [10.32, 6.62, 2.17], [6.61, 9.44, 7.66], [7.84, 9.17, 5.17], [3.22, 7.62, 1.48], [9.34, 3.11, 2.86]], "Mg": [[10.62, 7.75, 10.37], [9.89, 4.19, 10.73], [4.17, 10.18, 8.43], [5.56, 6.96, 5.77], [4.87, 9.4, 3.39]], "O": [[9.85, 2.04, 6.95], [8.27, 10.11, 7.43], [5.24, 5.1, 6.73], [3.23, 6.8, 3.09], [8.22, 1.79, 3.11], [10.57, 8.29, 1.65], [0.1, 10.08, 7.64], [4.5, 6.46, 8.88], [3.3, 2.44, 10.03], [6.79, 6.11, 4.37], [1.77, 9.32, 4.75], [1.14, 2.55, 8.6], [2.11, 4.77, 4.28], [4.37, 8.54, 5.22], [7.11, 3.66, 5.12], [1.32, 8.5, 9.39], [6.47, 2.04, 10.75], [10.11, 2.68, 1.3], [5.39, 4.47, 3.22], [6.73, 8.52, 3.8], [2.37, 2.27, 4.39], [8.98, 7.08, 3.43], [6.26, 0.1, 2.38], [9.52, 6.23, 0.48], [9.23, 0.96, 9.48], [9.42, 8.47, 5.8], [8.16, 4.43, 2.82], [6.87, 8.28, 6.41], [2.7, 9.23, 7.22], [0.57, 0.1, 2.8], [0.41, 5.07, 1.94], [9.31, 9.06, 9.59], [8.68, 10.0, 3.59], [4.62, 7.73, 0.44], [2.4, 6.97, 5.69], [5.29, 4.23, 0.67], [1.98, 6.67, 0.65], [10.2, 4.41, 8.26], [4.9, 1.89, 5.2], [2.43, 0.14, 8.99], [9.58, 10.69, 1.01], [3.64, 0.18, 3.77], [3.01, 4.4, 1.73], [7.01, 6.75, 1.74], [9.9, 5.67, 5.93], [1.11, 3.6, 6.29], [4.31, 2.33, 2.53], [0.61, 6.88, 3.81], [7.79, 4.37, 10.59], [10.65, 3.16, 3.99], [5.47, 8.84, 8.85], [1.72, 0.91, 0.65], [9.69, 7.01, 8.18], [6.73, 2.21, 7.11], [3.13, 4.37, 8.34], [7.84, 5.11, 7.48], [1.37, 4.3, 10.43], [6.97, 0.24, 5.0], [4.37, 0.17, 10.63], [5.73, 3.98, 8.92], [3.09, 9.21, 2.13], [7.2, 10.22, 10.6], [5.5, 10.74, 7.11], [6.89, 6.95, 9.84]], "Si": [[6.03, 1.19, 6.12], [0.14, 3.14, 7.45], [5.39, 7.48, 9.8], [2.26, 3.45, 9.33], [9.35, 5.6, 7.44], [2.94, 0.89, 10.41], [6.9, 4.53, 3.83], [7.35, 7.14, 3.21], [3.82, 1.75, 3.98], [8.77, 10.41, 10.33], [1.52, 9.63, 8.35], [7.51, 0.44, 3.38], [4.5, 3.87, 2.03], [1.29, 3.46, 4.69], [1.75, 5.13, 1.06], [2.14, 6.36, 4.18], [6.37, 3.58, 10.4], [4.62, 5.0, 8.24], [2.83, 8.56, 5.69]]}}, "density": {"method": "The volume that VASP's r²SCAN+rVV10 gave after the learned potential's quench.", "known_error": "It was 4% from the measured density (root mean square) in 45 oxide glasses and dense films.", "g_per_cm3": 2.75}, "thermal_conductivity": {"method": "Calculated by the harmonic theory of Allen and Feldman, in r²SCAN+rVV10 without spin, by our plane-wave PAW DFT code. That relaxed the cell's atoms again at its volume, to 0.003 eV/Å, and found its force constants by perturbation theory, at 500 eV and Γ. They were interpolated to 4×4×4 wavevectors, with the long-ranged forces of the Born charges. A mode's diffusivity sums its couplings to the others by the heat flux, and we gave that sum's delta function a Gaussian's standard deviation of 1.4 meV, which is four spacings of the lower half of the modes. The modes have Bose–Einstein statistics, and the structure is frozen at every temperature. Anharmonicity, the long free paths of sound waves, any electrons' heat and a film's interfaces are left out.", "known_error": "It usually reads low, and it failed its check on films. For about 55 bulk oxide glasses at room temperature, it gave a median 0.8 of the measured value, and 0.65 to 1.1 for eight in ten. About a quarter of those were measured as diffusivities, which we multiplied by our own heat capacities. For 19 oxide and nitride films the median was 0.8 too, but that range was 0.5 to 1.6, and it predicted the changes between one laboratory's films no better than assuming none. In–Zn and In–Ga–Zn oxides read 0.45 to 0.75, and no oxide of Hf or Zr could be checked. Other temperatures are nearly unchecked, and the cold values can be much lower still, as Si₃N₄'s was at 100 K.", "at_300_k_w_per_m_k": 1.12, "along_x_y_and_z_at_300_k_w_per_m_k": [1.15, 1.12, 1.1], "by_temperature_w_per_m_k": {"100 K": 0.51, "150 K": 0.744, "200 K": 0.912, "250 K": 1.03, "300 K": 1.12, "400 K": 1.24, "500 K": 1.31, "600 K": 1.36}}, "dielectric_response": {"method": "Perturbation theory in r²SCAN+rVV10 by our DFT code, on a shifted 2×2×2 mesh, with the ions' part from the harmonic modes at Γ. One soft mode can dominate that part in a cell.", "known_error": "These weren't themselves checked against measurements. In 356 oxide cells both constants were a median 2% above those of a method in VASP, whose static constant erred by about 25% against measured oxides. That one was 1.6 to 1.8 times too high for five of nine films with much La or Zr, and only 0.4 to 0.6 of the four highest measured constants, those of Nb₂O₅, SrTa₂O₆, LaLuO₃ and a bismuth borate.", "electronic_dielectric_constant": 2.53, "static_dielectric_constant": 6.41, "mean_born_charges_e": {"Al": 2.73, "Mg": 2.12, "O": -1.71, "Si": 3.19}}, "run_times": ["r²SCAN+rVV10 relaxation, perturbation theory with a field and Allen–Feldman sums in our DFT code (102 atoms): 392 s on 16 vCPUs (AMD EPYC)."]}